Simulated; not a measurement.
{"formula": "Al6Am4PoO12", "space_group": "I-43m", "property": "Bader charges", "method": {"name": "r²SCAN, with Bader's analysis of the density", "program": "our DFT code", "known_error": "In our tests on over 100 crystals, our DFT code's and VASP's mean charges of an element differed by 0.01 e in the median, and by about 0.3 e at most, in perchlorates, where our DFT code's match a calculation with all the electrons."}, "notes": ["A Bader charge is not an oxidation state: in a salt it's usually smaller, and in an alloy it also counts how the atoms share the space.", "Our own script averages the atoms' charges, and gives any maximum of the density on a bond between two like atoms of a non-metal or metalloid to those atoms.", "Electrons between the atoms, as in an electride, count as an atom's unless the density has a maximum there.", "The values leave out spin–orbit coupling.", "The remaining notes are on the crystal's structure and ground state.", "Nearly all the compounds of Am and Po from which the hull is built are copies of like elements' compounds, so a missing competing phase is likelier than usual.", "A partly filled 5f shell has several states in r²SCAN, and a calculation can end in one that is up to 0.1 eV per atom above the lowest, with another gap and another ranking of the magnetic orders. In our tests, r²SCAN's volumes for metals with moments on americium ran from 4 to 15% too large. In our tests against measurement, r²SCAN bound trivalent americium too weakly, by about 0.8 eV for each Am atom, and tetravalent by 0.4. So it can make americium divalent where it really isn't.", "The ground state's moments on americium are the spins alone, without the orbital moments that spin–orbit coupling brings. In trivalent americium, the usual kind, the orbital moment cancels the spin, so americium may really have no moment.", "DFT can miss strong correlation in the 5f bands of americium, so the real states at the Fermi level may be quite different.", "Without a U, r²SCAN can turn an insulating oxide or halide with moments into a metal.", "r²SCAN can give a metal moments that are too large, or that the real one lacks, and can choose the wrong order."], "caution": "The crystal's structure or ground state is in some doubt; see the notes after the results.", "values": {"mean_charges_e": {"Al": 2.57, "Am": 1.53, "Po": -1.31, "O": -1.68}, "mean_basin_volumes_Å3": {"Al": 3.5, "Am": 26.0, "Po": 66.1, "O": 18.5}}, "structure": {"cell": {"a": 9.386}, "sites": [["Al", "12d", 0.25, 0.5, 0], ["Am", "8c", 0.2027, 0.2027, 0.2027], ["Po", "2a", 0, 0, 0], ["O", "24g", 0.1528, 0.1528, 0.456]], "relaxed_in": "r²SCAN", "starting_structure": "a guess, made by putting other elements into another crystal's structure, with its cell estimated from like compounds, by learned potentials and a fit to DFT's volumes"}, "ground_state": {"method": "r²SCAN", "program": "our DFT code", "energy_above_hull_meV_per_atom": 0, "magnetic_order": "ferromagnetic", "kind_of_order_is_decided_in_this_method": false}, "notes_on_the_results": {"notes": ["The remaining notes are on the crystal's structure and ground state.", "The magnetic order is undecided, since the lowest states are too close to rank with confidence.", "The gap depends on the order: in r²SCAN and on the same k-points, another state, with opposed spins and no net moment, has a gap of 0.28 eV.", "Spin–orbit coupling takes the ground state's density of states at the Fermi level from 0.03 to 0.39 per eV per atom."]}, "run_times": {"this_property": ["Our DFT code, r²SCAN single point with Bader charges (23 atoms, 6×6×6 k-mesh, spin-polarised): 61 s on 16 vCPUs (Intel Xeon)."]}}